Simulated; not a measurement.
{"formula": "Rh2SbTe3", "space_group": "Pm", "property": "electric field gradients and quadrupole couplings", "method": {"name": "r²SCAN", "program": "dft", "known_error": "In our tests on 74 crystals, 83 quadrupole couplings of various elements lay typically 10% from the measured ones, and within 25% four times in five, though small ones can be far off."}, "notes": ["The gradients are for atoms at rest. Vzz is the tensor's principal value of largest size. A coupling is the size of eQVzz/h, for the isotope's tabulated quadrupole moment Q (Stone, IAEA, INDC(NDS)-0833, 2021). A site's number counts its element's sites in the structure's order.", "Spin–orbit coupling is left out, which can move the gradients at and beside Sb and Te. In our tests it moved some heavy elements' by next to nothing, and Bi's in Bi₂Se₃ by over half."], "caution": "Some of these results are doubtful; see the notes after them.", "structure": {"cell": {"a": 5.407, "b": 4.073, "c": 6.448, "beta": 90.41}, "sites": [["Rh", "1a", 0, 0, 0], ["Rh", "1b", 0.495, 0.5, 0.5033], ["Sb", "1a", 0.2223, 0, 0.6351], ["Te", "1a", 0.787, 0, 0.3741], ["Te", "1b", 0.2788, 0.5, 0.1352], ["Te", "1b", 0.7192, 0.5, 0.8682]], "relaxed_in": "r²SCAN", "starting_structure": "a guess, made by putting other elements into another crystal's structure, and relaxing or resizing it with learned potentials"}, "values": {"sites": {"Rh1": {"Vzz_1e21_V_per_m2": 3.19, "asymmetry": 0.88}, "Rh2": {"Vzz_1e21_V_per_m2": 4.35, "asymmetry": 0.68}, "Sb": {"Vzz_1e21_V_per_m2": 28.7, "asymmetry": 0.15, "Vzz_axis": "towards a neighbouring Te", "isotope": "121Sb", "quadrupole_coupling_size_MHz": 377, "highest_NQR_line_MHz": 113}, "Te1": {"Vzz_1e21_V_per_m2": -19.2, "asymmetry": 0.46}, "Te2": {"Vzz_1e21_V_per_m2": 27.8, "asymmetry": 0.41}, "Te3": {"Vzz_1e21_V_per_m2": 25.8, "asymmetry": 0.53}}}, "ground_state": {"method": "r²SCAN", "program": "dft", "energy_above_hull_meV_per_atom": 22, "magnetic_order": "none"}, "notes_on_the_results": {"notes": ["By Löwdin's projections, Sb's p orbital along the axis of Vzz holds 0.89 electrons, and the two across it 1.15 each on average. These counts move charge from anions to cations, so they compare only between sites with like neighbours, and to about 0.03 electron. In our tests such counts followed large changes of a gradient, but not always those of about 10%.", "At Rh1, Rh2, Te1, Te2 and Te3, a coarser mesh of k-points may change the gradient by up to a quarter, or by 0.04 × 10²¹ V/m² where it is small.", "Where the asymmetry is near 1, Vzz's sign and axis say little."]}, "run_times": {"this_property": ["r²SCAN single point with electric field gradients, 2 runs (6 atoms): 23 s (1,232 k-points) and 47 s (2,772 k-points) on 16 vCPUs (AMD EPYC).", "r²SCAN single point (6 atoms, 630 k-points): 63 s on 4 vCPUs (AMD EPYC).", "Together these used 23 vCPU-minutes."]}}